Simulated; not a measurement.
{"step": "Ni(CH2CCH2)* → Ni* + CH2CCH2*", "face": "NiSi₂(111)", "about": "Part of a network of reactions for the thermal atomic layer deposition of NiSi2 on itself. The slab was cut from the crystal at rev-vdW-DF2's lattice (a = 5.437 Å), and is 10.9 Å thick, with its lowest 50% of atoms held and Si outermost. In rev-vdW-DF2 it had the lowest surface energy of 18 endings of 9 low-index faces that aren't polar, each in its smallest cell, at chemical potentials midway between those of the film's equilibria with its two neighbouring solids. In rev-vdW-DF2's tests of this slab with Cl, CO and an adatom, a finer k-mesh than the energies' moved an energy of adsorption by up to 0.02 eV (2.5%), a wider cell (where the site was the same) by 0.009 eV (1.1%), and more held layers by 0.01 eV (1.2%), where the percentages are of those energies' mean size.", "method": "Plane-wave PAW DFT in our DFT code. rev-vdW-DF2 made the structures and vibrations, from starts that learned potentials proposed, and r²SCAN+rVV10, optB88-vdW and RPBE are single points on those structures. optB88-vdW is close kin to rev-vdW-DF2, so their agreement shows little, and RPBE has no dispersion, so it binds large fragments too weakly. A star marks what is adsorbed. Each fragment is alone in its cell on a clean face, where a film that grows is crowded and rough. Energies are electronic, with no zero-point energy unless they say so. The slab is Ni36Si72, with its lowest 54 atoms held, in a cell of 1.15 nm² by 27.5 Å, with a dipole correction. Its k-mesh is 2×2 shifted for structures and 3×3 shifted for energies, which are extrapolated from a Gaussian smearing of 0.2 eV. Each energy had a search for lower electronic states. rev-vdW-DF2's also tested for a magnet, and the other methods have spin only where it found one. Wavenumbers are with the slab held still, so by the reduced mass the stretch of a bond to one of its atoms is too low, by up to about half where that atom is much the lighter. Reactants and products are each at their lowest found, and apart, from runs that aren't among those timed here. Atoms count as bonded within 1.22 times the sum of their covalent radii plus 0.1 Å, and hollows of different stacking aren't told apart.", "search": "The learned potential PET-MAD began 32 scans, and refined the lowest, which it also tried at 24 other places. Another learned potential climbed from 32 copies of the lowest tops. DFT tried 1 of the lowest paths, and a lower one may exist. Moves between sites and conformers are taken to be faster than the step. One calculator jumped between all these structures, which is the likely cause of any warning on its trajectory's energy.", "known_errors": ["Against 15 barriers of small molecules on Ru, Rh, Ir and NiAl, derived from measurements (three are those of functionals that match molecular beams, one of them RPBE), the mean absolute error was 0.41 eV (46% of the mean size) in rev-vdW-DF2, 0.50 (55%) in r²SCAN+rVV10, 0.35 (39%) in optB88-vdW and 0.16 (18%) in RPBE. On average rev-vdW-DF2 put the 7 from the gas 0.56 eV (77%) too low, the 5 splittings on the surface 0.29 eV (31%) too low and the 3 recombinations 0.28 eV (22%) too high. In rev-vdW-DF2, 29 differences between them of over 0.2 eV (0.87 on average) were 58% off, and 86% had the right sign. So rev-vdW-DF2 missed our pass mark (0.2 eV and 25%, with differences under 50% off and 85% right in sign). RPBE met it. Trends between faces are barely tested. No measured case had a halogen, a precursor or a large ligand, or was on Mo or a silicide.", "In all 26 whole reactions that were checked against tabulated enthalpies (of metal halides, carbonyls and RuO₄), all four methods put the way from the gaseous precursor to the film too far uphill, by a mean 1.6 to 1.9 eV a molecule (47% to 57% of the mean size). Their spread doesn't show this error, and how it's shared among the steps is unknown.", "A random 162 steps were searched again on PET-MAD alone, about three times as hard and from another seed. In rev-vdW-DF2 its top was over 0.1 eV lower (about 14% of a typical barrier) in 24, and that much higher in 11. Only 10 of the lower ones were converged saddles that lead to the products, and those were at most 0.5 eV lower.", "As a test of the program alone, VASP made r²SCAN+rVV10 single points on the same structures for 1099 steps of smaller fragments without spin. Its barriers differed from our DFT code's by a mean 0.004 eV (0.6% of their mean size), and by at most 0.03."], "outcome": "The top is a saddle that was converged on DFT's forces, with a negative curvature along its mode. DFT relaxations from its two sides gave the structures before and after it. Those could stop at 0.05 eV/Å, so either may be a shelf and no true minimum.", "top_above_the_reactants_eV": {"rev-vdW-DF2": 0.27, "r²SCAN+rVV10": 0.31, "optB88-vdW": 0.21, "RPBE": 0.14, "range": "0.17 eV, 73% of their mean size (0.10 eV without RPBE)"}, "reaction_energy_eV": {"rev-vdW-DF2": -0.34, "r²SCAN+rVV10": -0.42, "optB88-vdW": -0.3, "RPBE": -0.29, "range": "0.13 eV, 39% of their mean size (0.12 eV without RPBE)", "signs": "agree"}, "rates": {"about": "By transition-state theory, at kT/h over the highest in free energy of the top and the two sides, with no tunnelling, diffusion or count of equivalent paths. Where two fragments meet, a constant is per site, and is to be multiplied by both coverages. The adsorbate's atoms vibrate harmonically on a rigid slab, with imaginary modes and those under 50 cm⁻¹ raised to that, which understates the entropy of what is loosely bound.", "°C": [200, 300, 400], "forward": {"rev-vdW-DF2_zero_point_change_to_the_top_eV": -0.01, "rev-vdW-DF2_prefactor_over_the_top_at_300_°C_per_s": "6.2e+12", "log10_rate_constant_per_s": {"rev-vdW-DF2": [9.9, 10.4, 10.8], "r²SCAN+rVV10": [9.5, 10.1, 10.5], "optB88-vdW": [10.6, 11.0, 11.3], "RPBE": [11.4, 11.6, 11.8], "range": [1.9, 1.5, 1.3], "range_without_RPBE": [1.1, 0.9, 0.8]}}, "backward": {"rev-vdW-DF2_zero_point_change_to_the_top_eV": -0.01, "rev-vdW-DF2_prefactor_over_the_top_at_300_°C_per_s": "1.5e+13", "log10_rate_constant_per_s": {"rev-vdW-DF2": [6.8, 7.9, 8.7], "r²SCAN+rVV10": [5.4, 6.8, 7.8], "optB88-vdW": [7.9, 8.8, 9.5], "RPBE": [8.7, 9.5, 10.1], "range": [3.3, 2.7, 2.3], "range_without_RPBE": [2.5, 2.0, 1.7]}}}, "in_rev-vdW-DF2": {"apart": {"Ni(CH2CCH2)*": "Ni to 3 Ni and 4 Si; C to 1 Si (×2)", "Ni*": "Ni to 3 Ni and 4 Si", "CH2CCH2*": "C to 1 Si (×2); C to 1 Ni and 1 Si"}, "along_the_path": {"before": {"eV_against_the_top_on_the_structures_mesh": -0.3, "parting_Ni1–C5_Å": 2.15, "bonded": "Ni to 3 Ni and 4 Si; C to 1 Si (×2)"}, "top": {"eV_against_the_top_on_the_structures_mesh": 0.0, "parting_Ni1–C5_Å": 2.88, "bonded": "Ni to 3 Ni and 4 Si; C to 1 Si (×2)"}, "after": {"eV_against_the_top_on_the_structures_mesh": -0.49, "parting_Ni1–C5_Å": 3.72, "bonded": "Ni to 3 Ni and 4 Si; C to 1 Si (×3)"}}, "at_the_top": {"bonds_to_the_slab_Å": {"Ni1–Si(s)": [2.19, 2.28, 2.29, 2.33], "Ni1–Ni(s)": [2.56, 2.57, 2.58], "C5–Si(s)": [1.93], "C6–Si(s)": [1.96]}, "own_bonds_Å": {"C2–H3": 1.1, "C2–H4": 1.09, "C2–C5": 1.35, "C5–C6": 1.53, "C6–H7": 1.1, "C6–H8": 1.1}, "bader_charge_e": -1.48, "bader_charges_e": {"Ni1": -0.28, "C2": -0.07, "H3": 0.03, "H4": 0.03, "C5": -0.63, "C6": -0.6, "H7": 0.02, "H8": 0.03}, "work_function_eV": {"clean": 4.74, "with_it": 4.42}, "d_band_centre_of_the_bonded_atoms_when_clean_eV": -2.67, "largest_move_of_a_slab_atom_Å": 0.39, "wavenumbers_cm-1": "32 116 191 194 199 213 273 382 409 592 618 705 873 887 1057 1079 1138 1354 1379 1544 2912 2960 3007 3088", "structure_Å": "Ni1 0.00 0.00 0.54; C2 -1.88 0.36 3.02; H3 -1.94 -0.24 3.93; H4 -1.28 1.27 3.07; C5 -2.54 0.01 1.89; C6 -3.42 -1.25 1.86; H7 -3.00 -2.02 2.52; H8 -4.42 -0.99 2.25; Si(s) 0.05 0.06 -1.65; Ni(s) -1.81 -1.11 -0.94; Ni(s) 1.97 -1.05 -0.73; Ni(s) -0.04 2.27 -0.65; Si(s) 1.92 1.17 0.09; Si(s) 0.02 -2.22 0.04; Si(s) -2.11 0.95 0.27; Si(s) -3.73 -2.03 0.09"}}, "doubts": ["Some of these results are doubtful; see the notes after them."], "notes_on_the_results": {"doubts": ["On a rigid slab the saddle has no imaginary mode, so its lowest one is left out of the rates."]}, "run_times": ["a search for a fragment's poses with the learned potential PET-MAD (116 atoms): 752 s on 16 vCPUs (AMD EPYC).", "a search for a step's saddles with the learned potential PET-MAD (116 atoms): 1,561 s on 16 vCPUs (AMD EPYC).", "rev-vdW-DF2 search for a saddle and its ends in our DFT code, with the learned potential PET-MAD choosing the steps (116 atoms): 621 s on 16 vCPUs (AMD EPYC).", "rev-vdW-DF2 relaxation of a slab in our DFT code (108 atoms): 33 s on 16 vCPUs (AMD EPYC).", "rev-vdW-DF2 single point on a slab in our DFT code, with a search for lower electronic states, 3 runs (108 to 116 atoms): 26 to 443 s each on 16 vCPUs (AMD EPYC, Intel Xeon).", "r²SCAN+rVV10 single point on a slab in our DFT code, with a search for lower electronic states, 2 runs (108 to 116 atoms): 128 to 281 s each on 16 vCPUs (AMD EPYC).", "optB88-vdW single point on a slab in our DFT code, with a search for lower electronic states, 2 runs (108 to 116 atoms): 47 to 99 s each on 16 vCPUs (AMD EPYC).", "RPBE single point on a slab in our DFT code, with a search for lower electronic states, 2 runs (108 to 116 atoms): 45 to 67 s each on 16 vCPUs (AMD EPYC).", "searches for saddles and their ends with a learned potential, and not DFT (116 atoms): 33 s on one shared H100.", "rev-vdW-DF2 force constants of an adsorbate by finite differences in our DFT code, 2 runs (116 atoms): 533 to 640 s each on 16 vCPUs (AMD EPYC)."]}